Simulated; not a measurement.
{"formula": "CaFe2Si4O12", "space_group": "C2", "property": "phonon spectrum", "method": {"name": "harmonic phonons by finite displacements in r²SCAN+U", "program": "The DFT code for the forces and phonopy 4.13 for the interpolation, with our own scripts for the force constants and sums", "known_error": "In our tests of r²SCAN on magnetic insulators, mostly with a U, the highest optical frequency at Γ, without any longitudinal shift, was typically 1% from the measured one and at worst 35% (17 crystals), and the entropy, which lacks the spins' part, up to 22% too low (4)."}, "notes": ["The force constants are from frozen waves at 6 distinct wavevectors, on a superlattice that is at least 10 Å across.", "The LO–TO splitting is from Born charges and ε∞ found by perturbation theory with PBEsol+U, on the crystal as relaxed in PBEsol+U, with a U of 3.5 eV on Fe, so the longitudinal modes and the highest frequency are less sure than the rest.", "The optical frequencies at Γ are without the shift of the longitudinal modes.", "The sums over the modes are given whether or not the crystal survives to each temperature, and leave out anharmonicity, thermal expansion and the spins' part.", "An instability between the calculated wavevectors could be missed, as could a weak one to a uniform strain.", "The Debye temperature is that of a Debye spectrum with the same mean frequency, and can lie far from the usual one, which rests on the sound waves.", "The dispersion's lines are in the reciprocal axes of the conventional cell, and run from Γ up to the wave that doubles the primitive cell. A point with * is interpolated, which is least sure for the lowest branches, and can make a real mode imaginary. At ζ = 0 the longitudinal modes have their shift for that direction.", "Wavevectors q are in the reciprocal axes of the conventional cell.", "The remaining notes are on the crystal's structure and ground state.", "In our tests on oxides, the gap in r²SCAN with a U missed measured ones by 0.5 eV on average, and was about as often too wide as too narrow.", "r²SCAN+U can choose the wrong magnetic order, or give one to a crystal that really has none."], "structure": {"cell": {"a": 9.658, "b": 8.837, "c": 5.289, "beta": 107.18}, "sites": [["Ca", "2a", 0, -0.001, 0], ["Fe", "2a", 0, 0.5827, 0], ["Fe", "2b", 0, 0.7873, 0.5], ["Si", "4c", 0.2086, 0.2862, 0.0128], ["Si", "4c", 0.2093, 0.1079, 0.5212], ["O", "4c", 0.1142, 0.7794, 0.8913], ["O", "4c", 0.1155, 0.6247, 0.3808], ["O", "4c", 0.1357, 0.9442, 0.4399], ["O", "4c", 0.1453, 0.1783, 0.7508], ["O", "4c", 0.149, 0.4541, 0.9584], ["O", "4c", 0.1499, 0.2014, 0.2384]], "relaxed_in": "r²SCAN+U (U = 2.5 eV on Fe)", "starting_structure": "a calculated one from the Materials Project"}, "values": {"has_imaginary_modes": false, "highest_frequency_cm-1": 1151, "optical_frequencies_at_gamma_cm-1": [111, 139, 157, 163, 177, 178, 183, 201, 214, 231, 238, 254, 266, 278, 280, 282, 304, 319, 334, 341, 349, 357, 359, 366, 376, 384, 405, 408, 430, 450, 473, 491, 504, 516, 534, 545, 554, 569, 641, 678, 734, 759, 853, 858, 884, 952, 952, 960, 968, 979, 1023, 1031, 1045, 1054], "highest_longitudinal_frequency_at_gamma_cm-1": 1151, "frequencies_at_zone_boundary_cm-1": {"q = (1/2, 1/2, 0)": [80, 89, 110, 123, 138, 147, 153, 166, 179, 189, 211, 218, 228, 238, 257, 268, 275, 293, 300, 308, 315, 328, 339, 351, 361, 362, 380, 386, 392, 396, 410, 428, 452, 474, 489, 508, 510, 533, 550, 557, 575, 655, 680, 741, 754, 852, 868, 921, 942, 951, 962, 966, 1002, 1028, 1035, 1047, 1136], "q = (1/2, 1/2, 1/2)": [82, 116, 127, 143, 159, 162, 181, 186, 199, 211, 217, 232, 238, 246, 258, 273, 289, 295, 302, 308, 314, 324, 335, 337, 360, 363, 373, 380, 389, 417, 425, 439, 441, 456, 473, 502, 516, 553, 557, 563, 579, 654, 668, 706, 722, 865, 871, 896, 906, 955, 988, 1009, 1027, 1035, 1037, 1062, 1078], "q = (1, 0, 0)": [84, 93, 124, 124, 147, 152, 161, 179, 198, 200, 212, 220, 234, 243, 252, 262, 277, 296, 302, 311, 318, 329, 332, 344, 362, 368, 380, 382, 398, 402, 414, 433, 443, 458, 487, 499, 517, 518, 536, 555, 582, 665, 688, 746, 748, 861, 867, 893, 940, 949, 965, 971, 1014, 1018, 1035, 1063, 1135], "q = (0, 0, 1/2)": [90, 113, 114, 139, 140, 150, 168, 195, 204, 209, 219, 228, 235, 254, 257, 266, 283, 293, 298, 305, 309, 324, 335, 343, 345, 364, 367, 385, 396, 408, 419, 442, 448, 464, 465, 506, 522, 551, 554, 584, 589, 659, 664, 710, 712, 865, 877, 894, 924, 957, 959, 1010, 1015, 1043, 1045, 1053, 1076], "q = (1, 0, 1/2)": [122, 132, 139, 148, 154, 160, 172, 182, 207, 214, 218, 235, 247, 267, 269, 276, 279, 291, 299, 302, 313, 325, 328, 341, 352, 359, 370, 391, 403, 418, 424, 439, 451, 456, 458, 509, 516, 551, 554, 561, 570, 637, 670, 697, 734, 865, 874, 885, 912, 945, 1001, 1017, 1023, 1038, 1049, 1052, 1081]}, "dispersion_cm-1": {"(ζ, 0, 0)": {"ζ = 0": [0, 0, 0, 117, 139, 157, 165, 177, 178, 183, 201, 214, 231, 238, 257, 269, 278, 282, 291, 309, 334, 341, 345, 350, 357, 359, 366, 384, 395, 405, 417, 431, 450, 473, 491, 504, 522, 534, 545, 554, 570, 655, 678, 734, 759, 853, 862, 931, 952, 960, 963, 979, 996, 1031, 1041, 1054, 1090], "ζ = 1/2*": [70, 73, 113, 118, 140, 143, 159, 162, 182, 186, 209, 221, 233, 246, 251, 264, 279, 286, 302, 312, 319, 336, 350, 353, 360, 363, 366, 384, 399, 407, 414, 423, 446, 472, 490, 500, 516, 527, 545, 557, 572, 665, 679, 738, 755, 853, 868, 924, 940, 952, 964, 972, 1003, 1027, 1035, 1059, 1118], "ζ = 1": [84, 93, 124, 124, 147, 152, 161, 179, 198, 200, 212, 220, 234, 243, 252, 262, 277, 296, 302, 311, 318, 329, 332, 344, 362, 368, 380, 382, 398, 402, 414, 433, 443, 458, 487, 499, 517, 518, 536, 555, 582, 665, 688, 746, 748, 861, 867, 893, 940, 949, 965, 971, 1014, 1018, 1035, 1063, 1135]}, "(0, ζ, 0)": {"ζ = 0": [0, 0, 0, 111, 139, 157, 163, 177, 179, 183, 208, 217, 231, 238, 254, 266, 280, 280, 290, 304, 319, 338, 341, 349, 359, 365, 373, 376, 402, 408, 411, 430, 458, 473, 504, 506, 516, 533, 550, 569, 585, 641, 678, 736, 759, 858, 860, 884, 952, 956, 961, 968, 998, 1023, 1031, 1045, 1151], "ζ = 1/2*": [60, 89, 122, 131, 136, 140, 159, 165, 184, 193, 203, 222, 231, 234, 249, 273, 274, 291, 299, 313, 318, 322, 337, 350, 366, 369, 375, 380, 392, 393, 413, 439, 445, 480, 482, 509, 510, 531, 548, 557, 582, 655, 684, 741, 754, 861, 862, 888, 948, 951, 966, 967, 1013, 1017, 1039, 1043, 1145], "ζ = 1": [84, 93, 124, 124, 147, 152, 161, 179, 198, 200, 212, 220, 234, 243, 252, 262, 277, 296, 302, 311, 318, 329, 332, 344, 362, 368, 380, 382, 398, 402, 414, 433, 443, 458, 487, 499, 517, 518, 536, 555, 582, 665, 688, 746, 748, 861, 867, 893, 940, 949, 965, 971, 1014, 1018, 1035, 1063, 1135]}, "(0, 0, ζ)": {"ζ = 0": [0, 0, 0, 112, 139, 158, 163, 177, 178, 183, 201, 214, 231, 245, 257, 270, 278, 280, 282, 308, 322, 334, 341, 349, 357, 360, 366, 377, 384, 405, 409, 450, 455, 491, 504, 516, 532, 545, 554, 560, 575, 641, 678, 734, 760, 853, 859, 893, 952, 956, 960, 979, 1020, 1031, 1045, 1054, 1066], "ζ = 1/4*": [63, 69, 110, 125, 153, 159, 173, 184, 196, 203, 207, 214, 234, 238, 253, 265, 267, 276, 298, 309, 320, 325, 334, 347, 353, 366, 371, 381, 391, 395, 421, 433, 467, 477, 483, 522, 530, 539, 559, 563, 583, 641, 672, 725, 738, 859, 875, 886, 942, 958, 960, 987, 1026, 1038, 1039, 1054, 1071], "ζ = 1/2": [90, 113, 114, 139, 140, 150, 168, 195, 204, 209, 219, 228, 235, 254, 257, 266, 283, 293, 298, 305, 309, 324, 335, 343, 345, 364, 367, 385, 396, 408, 419, 442, 448, 464, 465, 506, 522, 551, 554, 584, 589, 659, 664, 710, 712, 865, 877, 894, 924, 957, 959, 1010, 1015, 1043, 1045, 1053, 1076]}}, "density_of_states": {"bin_width_cm-1": 100, "percent_of_modes": [2, 14, 17, 18, 10, 10, 4, 3, 5, 7, 9, 1]}, "mean_frequency_cm-1": 486, "mean_frequency_by_element_cm-1": {"Ca": 223, "Fe": 256, "Si": 585, "O": 513}, "debye_temperature_of_the_mean_frequency_K": 933, "widest_gap_cm-1": 92, "branch_groups": [{"branches": 41, "range_cm-1": [0, 592], "kinetic_energy_percent": {"O": 63, "Si": 16, "Fe": 14}}, {"branches": 2, "range_cm-1": [637, 688], "kinetic_energy_percent": {"O": 55, "Si": 43}}, {"branches": 2, "range_cm-1": [696, 760], "kinetic_energy_percent": {"Si": 64, "O": 35}}, {"branches": 12, "range_cm-1": [852, 1151], "kinetic_energy_percent": {"O": 71, "Si": 29}}], "zero_point_energy_meV_per_atom": 90.4, "vibrational_free_energy_meV_per_atom": {"50 K": 90, "100 K": 90, "200 K": 84, "298 K": 72, "600 K": 4, "1000 K": -138}, "vibrational_entropy_J_per_K_mol_atoms": {"50 K": 0.5, "100 K": 2.7, "200 K": 8.8, "298 K": 14.5, "600 K": 27.9, "1000 K": 39.6}, "isochoric_heat_capacity_J_per_K_mol_atoms": {"50 K": 1.5, "100 K": 5.5, "200 K": 12.2, "298 K": 16.3, "600 K": 21.7, "1000 K": 23.6}, "isochoric_specific_heat_at_298_K_J_per_g_K": 0.678, "mean_on_site_force_constant_N_per_m": {"Ca": 143, "Fe": 270, "Si": 720, "O": 329}, "rms_displacement_along_one_axis_at_298_K_Å": {"Ca": 0.085, "Fe": 0.067, "Si": 0.063, "O": 0.08}, "rms_displacement_along_one_axis_at_0_K_Å": {"Ca": 0.048, "Fe": 0.039, "Si": 0.04, "O": 0.055}, "rms_displacement_by_axis_at_298_K_Å": {"Ca": {"a": 0.107, "b": 0.072, "c": 0.083}, "Fe": {"a": 0.068, "b": 0.068, "c": 0.067}, "Si": {"a": 0.061, "b": 0.067, "c": 0.06}, "O": {"a": 0.079, "b": 0.084, "c": 0.079}}}, "ground_state": {"method": "r²SCAN+U", "program": "dft", "energy_above_hull_meV_per_atom": 21, "magnetic_order": "antiferromagnetic"}, "notes_on_the_results": {"notes": ["The zone's boundary is listed only where a wave doubles the cell. The softest mode there has 30% of its kinetic energy on O, 26% on Ca, 25% on Fe and 19% on Si. Ca moves furthest.", "The forces are those of its calculated antiferromagnetic order at 0 K."]}, "run_times": {"this_property": ["r²SCAN+U single point, 263 runs (spin-polarised): from 14 s (38 atoms, 48 k-points) to 68 s (76 atoms, 24 k-points) on 16 vCPUs (AMD EPYC), summing to 2.8 h.", "PBEsol+U single point (38 atoms, 24 k-points, spin-polarised): 33 s on 4 vCPUs (AMD EPYC).", "PBEsol+U single point (38 atoms, 90 k-points, spin-polarised): 33 s on 16 vCPUs (AMD EPYC).", "PBEsol+U relaxation (38 atoms, 24 k-points, spin-polarised, 6 steps): 26 s on 16 vCPUs (AMD EPYC).", "PBEsol+U single point with band energies, 3 runs (38 atoms, 90 k-points, spin-polarised): from 39 s (bands at 10 k-points) to 70 s (bands at 67 k-points) on 16 vCPUs (AMD EPYC), summing to 2.5 min.", "PBEsol+U DFPT permittivity and Born charges with their ground state (38 atoms, 45 k-points, further k-points of its own for the field's response, spin-polarised): 87 s on 16 vCPUs (AMD EPYC).", "phonopy, phonon spectrum and thermal properties from given force constants (19 atoms): 7 s on 4 vCPUs (AMD EPYC).", "phonopy, phonon density of states from given force constants (19 atoms): 3 s on 4 vCPUs (AMD EPYC).", "phonopy, phonon dispersion from given force constants (19 atoms): 2 s on 4 vCPUs (AMD EPYC).", "Together these used 46 vCPU-hours."]}}